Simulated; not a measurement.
{"formula": "CrNiIr2", "space_group": "I4/mmm", "property": "plasma frequency and Fermi velocity", "method": {"name": "r²SCAN", "program": "The DFT code and BoltzTraP2 26.3.1", "known_error": "In our tests on 28 metals, its plasma frequencies missed the measured ones by 13% in the median and were mostly too high, most of all in the magnets Fe and FeSn, at 1.7 and 2.6 times the measured."}, "notes": ["BoltzTraP2 interpolated the bands from 851 irreducible k-points. The sums over the Fermi surface are at 300 K, without spin–orbit coupling. The plasma frequency is Drude's, unscreened. All electrons are taken to have one mean free path λ, which isn't calculated. Correlations that make electrons heavier are left out.", "These are the figures of the magnetic order that is given, and can change much with that order.", "The remaining notes are on the crystal's structure and ground state.", "r²SCAN puts the magnetic metals Cr, Fe and Co too low in energy beside many of their compounds, so one that has been made can seem unstable, most of all where that element is among its competing phases.", "r²SCAN can give a metal moments that are too large, or that the real one lacks, and can choose the wrong order."], "caution": "The crystal's structure or ground state is in some doubt; see the notes after the results.", "values": {"plasma_frequency_eV": 5.73, "rms_fermi_velocity_1e5_m_per_s": 4.33, "resistivity_times_mean_free_path_1e-16_ohm_m2": 7.01, "lowest_plasma_frequency_eV": 5.32, "highest_plasma_frequency_eV": 5.93, "resistivity_times_mean_free_path_along_best_axis_1e-16_ohm_m2": 6.61, "resistivity_times_mean_free_path_along_worst_axis_1e-16_ohm_m2": 7.99, "spin_polarisation_of_current_percent": 28}, "structure": {"cell": {"a": 3.779, "c": 7.27}, "sites": [["Cr", "2a", 0, 0, 0], ["Ni", "2b", 0, 0, 0.5], ["Ir", "4d", 0, 0.5, 0.25]], "relaxed_in": "r²SCAN", "starting_structure": "a calculated one from the Alexandria database"}, "ground_state": {"method": "r²SCAN", "program": "dft", "energy_above_hull_meV_per_atom": 79, "magnetic_order": "ferrimagnetic", "kind_of_order_is_decided_in_this_method": false}, "notes_on_the_results": {"notes": ["The plasma frequency is 5.93 eV in the ab plane and 5.32 along c, with a root mean square of 5.73.", "The resistivity times λ is 6.61 × 10⁻¹⁶ Ω m² in the ab plane and 7.99 along c, with a harmonic mean of 7.01.", "The mean plasma frequency is 4.59 eV for the majority spin and 3.43 eV for the minority spin, which add in squares. In these sums the two spins have 0.66 and 0.21 states per eV and atom, with root-mean-square velocities of 3.97 and 5.34 × 10⁵ m/s. With one relaxation time, the current's spin polarisation is 28%, in favour of the majority spin.", "The remaining notes are on the crystal's structure and ground state.", "The magnetic order is undecided, since the lowest states are too close to rank with confidence."]}, "run_times": {"this_property": ["r²SCAN single point with band energies, 5 runs (4 atoms, 3,888 k-points, spin-polarised): from 16 s (bands at 851 k-points) to 25 s (bands at 320 k-points) on 16 vCPUs (Intel Xeon), summing to 1.8 min.", "BoltzTraP2, band interpolation and Boltzmann transport, 3 runs (4 atoms, 11 bands): from 11 s (330 irreducible k-points) to 22 s (851 irreducible k-points) on 4 vCPUs (AMD EPYC), summing to 45 s.", "Together these used 32 vCPU-minutes."]}}